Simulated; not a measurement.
{"material": "amorphous Ga₀.₆Hf₀.₄O₁.₀₃N₀.₄₄ on SiGe₃", "family": "amorphous insulators on silicon, germanium and other cubic channels", "design": {"channel": "SiGe3", "host": "Ga", "guest": "Hf", "share": 0.4, "nitrogen": 0.3}, "what": "one cell of amorphous Ga₀.₆Hf₀.₄O₁.₀₃N₀.₄₄", "formula": "Ga29Hf19N21O50", "method": "Quenched from the melt with the learned potential PET-MAD, which also gave the vibrations, and relaxed with its cell in r²SCAN (our DFT code). The gap with vibrations is from one snapshot, so its difference from the gap at rest is noisy. A gap is at Γ. It passes over one filled level for every 20 anions, and up to as many empty ones that are spread over fewer than ten atoms. The optical permittivity is from r²SCAN in VASP.", "check_against_measurements": {"summary": "This method failed its check, against internal photoemission from one group on 12 channels and photoemission from seven groups on silicon. Between channels, a change in the insulator's conduction edge over the channel's valence edge was 0.68 eV off (root mean square), where 0.5 was allowed and predicting no change gives 0.70. A change of insulator was 0.69 eV off for electrons, against 0.64, and 0.87 for holes, against 0.92. Without silica, both were about twice as far off as predicting no change. Against internal photoemission, the conduction edges of insulators other than silica lay 0.5 eV too low on silicon, on average, and 0.5 eV too high on germanium. Barriers for holes were 0.7 eV too high on average, and Al₂O₃'s and HfO₂'s on silicon 0.9 to 2.3 eV too high. Nine of the alloy channels weren't compared, SiGe among them. The channel's gap, which the barrier for electrons subtracts, is unchecked, as are the density, the permittivity and the bonds.", "properties": {}}, "caveats": ["By our own rule, a cell is partly crystallised if its cations' strongest Bragg peak is over half a perfect crystal's. Glassy ones have 0.15 to 0.4 of it, and some lie between.", "The hybrid's gaps of these glasses can miss those of real films by about 2 eV either way. Silica's is 9.9 eV against a measured 8.9 (Afanas'ev and Stesmans, 2000)."], "quench_ps": 13.8, "partly_crystallised": false, "density_g_cm3": 6.978, "optical_permittivity_zz": 4.394, "gap_ev": {"r2scan": 2.682, "hse06": 3.542, "dielectric_dependent_pbe0": 4.09, "dielectric_dependent_pbe0_with_vibrations": 3.989}, "cations": {"Ga": {"anions_around": 4.103, "median_bond_angstrom": 1.902}, "Hf": {"anions_around": 6.105, "median_bond_angstrom": 2.121}}, "largest_force_left_ev_angstrom": 0.048, "structure_from_learned_potential": {"lattice_angstrom": [[11.571, 0.0, 0.0], [0.0, 11.571, 0.0], [0.0, 0.0, 11.571]], "sites_fractional": [["O", 0.1408, 0.5666, 0.2095], ["O", 0.5723, 0.2652, 0.446], ["O", 0.2041, 0.5731, 0.9349], ["O", 0.0903, 0.1724, 0.5212], ["Ga", 0.376, 0.9852, 0.2715], ["O", 0.5087, 0.4601, 0.3638], ["Ga", 0.2743, 0.242, 0.842], ["O", 0.8806, 0.3206, 0.5582], ["Ga", 0.2283, 0.8317, 0.4964], ["N", 0.4541, 0.9284, 0.8651], ["O", 0.797, 0.5633, 0.7661], ["O", 0.0341, 0.0171, 0.2024], ["Hf", 0.2696, 0.8678, 0.986], ["N", 0.9937, 0.587, 0.475], ["Ga", 0.0147, 0.1734, 0.2173], ["O", 0.064, 0.116, 0.8696], ["Ga", 0.5479, 0.0641, 0.855], ["Ga", 0.7607, 0.2868, 0.2627], ["Ga", 0.9459, 0.9123, 0.5437], ["Ga", 0.111, 0.115, 0.6858], ["Hf", 0.4092, 0.7943, 0.757], ["O", 0.5851, 0.732, 0.6836], ["Hf", 0.6177, 0.5675, 0.7322], ["Ga", 0.3867, 0.3496, 0.0798], ["O", 0.5041, 0.5148, 0.5898], ["Ga", 0.1553, 0.5373, 0.4906], ["Hf", 0.688, 0.0234, 0.3936], ["O", 0.916, 0.2458, 0.3248], ["Ga", 0.2829, 0.7526, 0.27], ["O", 0.3222, 0.3867, 0.2232], ["O", 0.6167, 0.5675, 0.1512], ["Ga", 0.5091, 0.9074, 0.0222], ["O", 0.4322, 0.7061, 0.2449], ["N", 0.6285, 0.8177, 0.0885], ["O", 0.3981, 0.3392, 0.7349], ["O", 0.2192, 0.759, 0.1185], ["Hf", 0.628, 0.4181, 0.4968], ["Ga", 0.8798, 0.6398, 0.8951], ["N", 0.5226, 0.1449, 0.7043], ["N", 0.6702, 0.389, 0.6762], ["O", 0.9662, 0.1744, 0.0644], ["O", 0.4417, 0.4777, 0.0136], ["Hf", 0.909, 0.9099, 0.2556], ["Ga", 0.2754, 0.1442, 0.1196], ["N", 0.8979, 0.0025, 0.4108], ["O", 0.9781, 0.6301, 0.0329], ["O", 0.0934, 0.8517, 0.9573], ["N", 0.4064, 0.1413, 0.2245], ["O", 0.6808, 0.1491, 0.2592], ["O", 0.217, 0.5184, 0.6378], ["N", 0.9619, 0.0477, 0.6544], ["Ga", 0.5643, 0.2953, 0.755], ["Hf", 0.9322, 0.4251, 0.4219], ["N", 0.6014, 0.0529, 0.0156], ["O", 0.0567, 0.378, 0.0947], ["O", 0.7699, 0.756, 0.9184], ["O", 0.3908, 0.7394, 0.9493], ["O", 0.8788, 0.2367, 0.8152], ["N", 0.2663, 0.8939, 0.3492], ["Hf", 0.4395, 0.2918, 0.3387], ["Hf", 0.0195, 0.2791, 0.9293], ["Ga", 0.3703, 0.4833, 0.6668], ["Hf", 0.024, 0.0095, 0.0125], ["N", 0.9998, 0.6814, 0.7794], ["Hf", 0.9017, 0.6363, 0.6245], ["O", 0.237, 0.8252, 0.7989], ["Ga", 0.5561, 0.1459, 0.139], ["O", 0.7568, 0.4013, 0.3755], ["O", 0.6185, 0.7039, 0.3726], ["N", 0.3401, 0.2455, 0.4756], ["O", 0.7418, 0.1236, 0.5382], ["N", 0.3202, 0.2353, 0.9954], ["N", 0.3652, 0.8379, 0.5868], ["N", 0.1192, 0.401, 0.3951], ["Hf", 0.1034, 0.5029, 0.7933], ["O", 0.5411, 0.3125, 0.1431], ["Ga", 0.5321, 0.5915, 0.283], ["Ga", 0.4664, 0.8981, 0.482], ["Ga", 0.1325, 0.6394, 0.0642], ["Hf", 0.9117, 0.4785, 0.1008], ["N", 0.1502, 0.3443, 0.8309], ["O", 0.8647, 0.9449, 0.0854], ["Ga", 0.3685, 0.5869, 0.9312], ["Hf", 0.8433, 0.3838, 0.7279], ["O", 0.7338, 0.5817, 0.5588], ["Ga", 0.1615, 0.403, 0.2281], ["O", 0.983, 0.4724, 0.6679], ["Ga", 0.3761, 0.1878, 0.6254], ["O", 0.9218, 0.5151, 0.2659], ["N", 0.6193, 0.9293, 0.5388], ["O", 0.1994, 0.0246, 0.0457], ["Ga", 0.6609, 0.6732, 0.0238], ["Hf", 0.6285, 0.4325, 0.0287], ["O", 0.9185, 0.9445, 0.8715], ["Ga", 0.0352, 0.6347, 0.3198], ["O", 0.5967, 0.5775, 0.9044], ["N", 0.2621, 0.1298, 0.7233], ["Hf", 0.0635, 0.8409, 0.7819], ["O", 0.7389, 0.8871, 0.2995], ["O", 0.7778, 0.358, 0.1217], ["Hf", 0.6784, 0.7568, 0.5337], ["O", 0.6134, 0.3213, 0.9025], ["Ga", 0.6467, 0.0465, 0.6489], ["O", 0.7797, 0.5476, 0.0062], ["O", 0.4063, 0.6005, 0.773], ["O", 0.0946, 0.8546, 0.5905], ["Ga", 0.1879, 0.2552, 0.4303], ["N", 0.5215, 0.9475, 0.3352], ["Ga", 0.8634, 0.0737, 0.7824], ["Ga", 0.5894, 0.8193, 0.2517], ["O", 0.3824, 0.9199, 0.1173], ["O", 0.9919, 0.7698, 0.2674], ["O", 0.2047, 0.6748, 0.4107], ["Hf", 0.7495, 0.9221, 0.9608], ["O", 0.1648, 0.2199, 0.2462], ["N", 0.7098, 0.0188, 0.7997], ["N", 0.8435, 0.7946, 0.5773], ["O", 0.9486, 0.4406, 0.8893], ["Hf", 0.9133, 0.1507, 0.5072]]}, "structure_after_r2scan": {"lattice_angstrom": [[11.632, -0.026, 0.039], [-0.026, 11.941, -0.177], [0.039, -0.177, 11.152]], "sites_fractional": [["O", 0.1385, 0.5648, 0.2151], ["O", 0.5694, 0.2755, 0.4423], ["O", 0.2072, 0.566, 0.9312], ["O", 0.0898, 0.172, 0.5109], ["Ga", 0.3745, 0.9891, 0.2749], ["O", 0.5116, 0.4651, 0.3563], ["Ga", 0.2712, 0.246, 0.8351], ["O", 0.8823, 0.308, 0.5672], ["Ga", 0.2313, 0.8364, 0.502], ["N", 0.4611, 0.9239, 0.8572], ["O", 0.7972, 0.5611, 0.769], ["O", 0.0346, 0.0128, 0.201], ["Hf", 0.2627, 0.8629, 0.9908], ["N", 0.0019, 0.5948, 0.4765], ["Ga", 0.0196, 0.165, 0.2213], ["O", 0.0603, 0.1181, 0.862], ["Ga", 0.5456, 0.0617, 0.8542], ["Ga", 0.7683, 0.2814, 0.2667], ["Ga", 0.943, 0.9145, 0.5451], ["Ga", 0.112, 0.1131, 0.6792], ["Hf", 0.4129, 0.7883, 0.7572], ["O", 0.585, 0.7308, 0.6891], ["Hf", 0.6173, 0.5679, 0.7305], ["Ga", 0.3835, 0.352, 0.0755], ["O", 0.5037, 0.5142, 0.5881], ["Ga", 0.1622, 0.5484, 0.4834], ["Hf", 0.692, 0.0189, 0.3875], ["O", 0.9194, 0.2397, 0.3275], ["Ga", 0.2833, 0.7562, 0.2747], ["O", 0.3161, 0.3871, 0.2248], ["O", 0.6178, 0.5776, 0.1566], ["Ga", 0.5056, 0.907, 0.0205], ["O", 0.4308, 0.71, 0.2423], ["N", 0.6246, 0.819, 0.0811], ["O", 0.3998, 0.3401, 0.7358], ["O", 0.2148, 0.7535, 0.1205], ["Hf", 0.6288, 0.4222, 0.4906], ["Ga", 0.8814, 0.6363, 0.9003], ["N", 0.525, 0.148, 0.705], ["N", 0.669, 0.3928, 0.6748], ["O", 0.9709, 0.1736, 0.0653], ["O", 0.4399, 0.4807, 0.0212], ["Hf", 0.9087, 0.9052, 0.2492], ["Ga", 0.276, 0.1451, 0.1166], ["N", 0.8901, 0.9971, 0.4074], ["O", 0.9794, 0.6209, 0.0382], ["O", 0.0875, 0.8532, 0.9641], ["N", 0.4044, 0.1412, 0.2265], ["O", 0.6831, 0.1498, 0.2598], ["O", 0.2179, 0.5151, 0.6374], ["N", 0.9623, 0.0518, 0.647], ["Ga", 0.5652, 0.2976, 0.7534], ["Hf", 0.9421, 0.425, 0.4451], ["N", 0.5963, 0.0485, 0.018], ["O", 0.0551, 0.3775, 0.0937], ["O", 0.778, 0.7535, 0.9234], ["O", 0.3885, 0.7405, 0.9513], ["O", 0.8742, 0.2363, 0.8162], ["N", 0.2651, 0.8981, 0.3513], ["Hf", 0.4377, 0.299, 0.334], ["Hf", 0.018, 0.2776, 0.9268], ["Ga", 0.3709, 0.4785, 0.6664], ["Hf", 0.0247, 0.0124, 0.0057], ["N", 0.0041, 0.6708, 0.7821], ["Hf", 0.8993, 0.6377, 0.6258], ["O", 0.235, 0.8173, 0.8017], ["Ga", 0.5549, 0.1472, 0.1417], ["O", 0.7695, 0.3944, 0.3856], ["O", 0.6105, 0.7136, 0.3787], ["N", 0.3393, 0.2588, 0.4768], ["O", 0.7395, 0.1258, 0.5314], ["N", 0.3171, 0.2373, 0.9922], ["N", 0.3698, 0.8411, 0.5893], ["N", 0.1202, 0.4031, 0.3993], ["Hf", 0.1023, 0.4971, 0.7867], ["O", 0.535, 0.3117, 0.1439], ["Ga", 0.526, 0.6002, 0.2891], ["Ga", 0.473, 0.8982, 0.4849], ["Ga", 0.1337, 0.6316, 0.0657], ["Hf", 0.9083, 0.4731, 0.1016], ["N", 0.1449, 0.3412, 0.8202], ["O", 0.8608, 0.9545, 0.0798], ["Ga", 0.3733, 0.5898, 0.9362], ["Hf", 0.8396, 0.3817, 0.7321], ["O", 0.7315, 0.5891, 0.558], ["Ga", 0.1568, 0.4049, 0.228], ["O", 0.9745, 0.4696, 0.6497], ["Ga", 0.3788, 0.1905, 0.6213], ["O", 0.9208, 0.5066, 0.2739], ["N", 0.6266, 0.9284, 0.5413], ["O", 0.2013, 0.0262, 0.0374], ["Ga", 0.6622, 0.6742, 0.0258], ["Hf", 0.6265, 0.4368, 0.0377], ["O", 0.9233, 0.941, 0.8603], ["Ga", 0.0181, 0.6317, 0.3144], ["O", 0.5939, 0.5785, 0.9084], ["N", 0.2632, 0.1304, 0.7158], ["Hf", 0.0636, 0.8288, 0.7827], ["O", 0.7388, 0.8813, 0.2905], ["O", 0.7745, 0.359, 0.1257], ["Hf", 0.6812, 0.7621, 0.5402], ["O", 0.6177, 0.3297, 0.9041], ["Ga", 0.6504, 0.052, 0.6477], ["O", 0.7789, 0.5463, 0.0113], ["O", 0.4091, 0.5967, 0.7733], ["O", 0.094, 0.8587, 0.5946], ["Ga", 0.1882, 0.2594, 0.4279], ["N", 0.5218, 0.9502, 0.3336], ["Ga", 0.8678, 0.0747, 0.7825], ["Ga", 0.5857, 0.8206, 0.2493], ["O", 0.3779, 0.9186, 0.1182], ["O", 0.9842, 0.7659, 0.2656], ["O", 0.2224, 0.6813, 0.4201], ["Hf", 0.7472, 0.9184, 0.9563], ["O", 0.1664, 0.2175, 0.2466], ["N", 0.7145, 0.0211, 0.8001], ["N", 0.8493, 0.7942, 0.5854], ["O", 0.9472, 0.4343, 0.8874], ["Hf", 0.913, 0.1496, 0.5023]]}, "run_times": ["r²SCAN and HSE06 on the channel's crystal in our DFT code (8 atoms): 227 s on 16 vCPUs (AMD EPYC).", "melt, quench and vibrations of the glass with PET-MAD, 6 runs (119 atoms): 1,330 to 1,937 s each on 4 vCPUs (AMD EPYC, Intel Xeon).", "r²SCAN relaxation of the glass in our DFT code, 6 runs (119 atoms): 323 to 1,341 s each on 16 vCPUs (Intel Xeon).", "levels of the glass in our DFT code, once with HSE06 and twice with dielectric-dependent PBE0, 6 runs (119 atoms): 588 to 1,391 s each on 16 vCPUs (AMD EPYC, Intel Xeon).", "melt and quench of the insulator on the channel with PET-MAD, 10 runs (238 atoms): 553 to 1,222 s each on 16 vCPUs (AMD EPYC, Intel Xeon).", "r²SCAN relaxation of the stack in our DFT code, 10 runs (238 atoms): 267 to 1,088 s each on 16 vCPUs (AMD EPYC, Intel Xeon)."]}